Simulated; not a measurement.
{"formula": "PdGeS3", "space_group": "C2/m", "property": "Bader charges", "method": {"name": "r²SCAN+rVV10, with Bader's analysis of the density", "program": "our DFT code", "known_error": "In our tests on over 100 crystals, our DFT code's and VASP's mean charges of an element differed by 0.01 e in the median, and by about 0.3 e at most, in perchlorates, where our DFT code's match a calculation with all the electrons."}, "notes": ["Sites are numbered by element in the order of the structure's list, and are given only where an element's atoms differ by 0.05 e or more.", "A Bader charge is not an oxidation state: in a salt it's usually smaller, and in an alloy it also counts how the atoms share the space.", "Our own script averages the atoms' charges, and gives any maximum of the density on a bond between two like atoms of a non-metal or metalloid to those atoms.", "The remaining notes are on the crystal's structure and ground state.", "The gap in r²SCAN+rVV10 is typically 20 to 30% too narrow, by our tests."], "structure": {"cell": {"a": 14.185, "b": 3.462, "c": 9.102, "beta": 106.76}, "sites": [["Pd", "4i", 0.1137, 0, 0.4724], ["Ge", "4i", 0.4145, 0, 0.1917], ["S", "4i", 0.1289, 0, 0.9679], ["S", "4i", 0.3227, 0, 0.3543], ["S", "4i", 0.4221, 0, 0.7073]], "relaxed_in": "r²SCAN+rVV10", "starting_structure": "a calculated one from the Materials Project"}, "values": {"mean_charges_e": {"Pd": 0.38, "Ge": 1.38, "S": -0.59}, "charges_of_unlike_sites_e": {"S1": -0.71, "S2": -0.53, "S3": -0.52}, "mean_basin_volumes_Å3": {"Pd": 18.3, "Ge": 12.7, "S": 25.3}}, "ground_state": {"method": "r²SCAN+rVV10", "program": "our DFT code", "energy_above_hull_meV_per_atom": 0, "magnetic_order": "none"}, "run_times": {"this_property": ["Our DFT code, r²SCAN+rVV10 single point with Bader charges (10 atoms, 225 k-points): 6 s on 16 vCPUs (AMD EPYC)."]}}